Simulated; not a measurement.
{"formula": "Rh2IrS6", "space_group": "C2/m", "property": "electric field gradients and quadrupole couplings", "method": {"name": "r²SCAN", "program": "dft", "known_error": "These runs use's own PAW data, which differ from the ground state's."}, "notes": ["The gradients are for atoms at rest. Vzz is the tensor's principal value of largest size. A coupling is the size of eQVzz/h, for the isotope's tabulated quadrupole moment Q (Stone, IAEA, INDC(NDS)-0833, 2021). A site's number counts its element's sites in the structure's order.", "Spin–orbit coupling is left out, which can move the gradients at and beside Ir. In our tests it moved some heavy elements' by next to nothing, and Bi's in Bi₂Se₃ by over half."], "caution": "Some of these results are doubtful; see the notes after them.", "values": {"sites": {"Rh": {"Vzz_1e21_V_per_m2": -4.73, "asymmetry": 0.63}, "Ir": {"Vzz_1e21_V_per_m2": -13.6, "asymmetry": 0.84, "Vzz_axis": "towards a neighbouring S", "isotope": "191Ir", "quadrupole_coupling_size_MHz": 269, "highest_NQR_line_MHz": 150}, "S1": {"Vzz_1e21_V_per_m2": 5.73, "asymmetry": 0.3, "isotope": "33S", "quadrupole_coupling_size_MHz": 9.62, "highest_NQR_line_MHz": 4.88}, "S2": {"Vzz_1e21_V_per_m2": 8.3, "asymmetry": 0.17, "isotope": "33S", "quadrupole_coupling_size_MHz": 13.9, "highest_NQR_line_MHz": 7.0}, "S3": {"Vzz_1e21_V_per_m2": 12.9, "asymmetry": 0.09, "isotope": "33S", "quadrupole_coupling_size_MHz": 21.7, "highest_NQR_line_MHz": 10.9}}}, "structure": {"cell": {"a": 17.717, "b": 3.557, "c": 4.673, "beta": 90.18}, "sites": [["Rh", "4i", 0.3403, 0, 0.5124], ["Ir", "2a", 0, 0, 0], ["S", "4i", 0.1222, 0, 0.1973], ["S", "4i", 0.2191, 0, 0.7413], ["S", "4i", 0.4594, 0, 0.2978]], "relaxed_in": "r²SCAN", "starting_structure": "a calculated one from the Open Quantum Materials Database"}, "ground_state": {"method": "r²SCAN", "program": "dft", "energy_above_hull_meV_per_atom": 43, "magnetic_order": "none"}, "notes_on_the_results": {"notes": ["By Löwdin's projections in the DFT code, Ir's d orbitals hold 7.80 electrons, and dxy + dx²−y² − (dxz + dyz)/2 − dz² is −0.01, with z along the axis of Vzz. These counts move charge from anions to cations, so they compare only between sites with like neighbours, and to about 0.03 electron. A positive imbalance makes Vzz more positive, but uneven p orbitals, which aren't counted, often outweigh it.", "The gradient at Ir is less sure than the known error says.", "At Rh, S1, S2 and S3, a coarser mesh of k-points may change the gradient by up to a quarter, or by 0.04 × 10²¹ V/m² where it is small.", "Where the asymmetry is near 1, Vzz's sign and axis say little."]}, "run_times": {"this_property": ["r²SCAN single point with electric field gradients (9 atoms, 2,750 k-points): 35 s on 16 vCPUs (Intel Xeon).", "r²SCAN single point with electric field gradients on a coarser k-mesh as a check (9 atoms, 1,260 k-points): 86 s on 4 vCPUs (Intel Xeon).", "r²SCAN single point (9 atoms, 560 k-points): 18 s on 16 vCPUs (Intel Xeon).", "Together these used 20 vCPU-minutes."]}}